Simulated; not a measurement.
{"property": "adsorption energy", "adsorbate": "AlCl3", "adsorbate_name": "aluminium trichloride", "adsorbate_formula": "AlCl3", "surface": "bare β-Ga₂O₃(010)", "series": ["Adsorption of the methylaluminium chlorides on bare β-Ga₂O₃(010), changing the number of Cl", "Adsorption of compounds of Al on bare β-Ga₂O₃(010), changing the ligands", "Adsorption of the compounds MCl3 on bare β-Ga₂O₃(010), changing the central atom M", "Adsorption of AlCl3 on bare oxides, changing the oxide", "Adsorption of AlCl3 on β-Ga₂O₃(010), changing how the surface is ended"], "definition": "The energy of the slab with one adsorbate, less those of the relaxed clean slab and the free adsorbate, so that a negative one means binding. It has no zero-point, thermal or spin–orbit term.", "method": "Plane-wave PAW DFT, with a dipole correction and Gaussian smearing of 0.01 eV, extrapolated to none. r²SCAN+rVV10 relaxed the slabs at a cutoff of 570 eV with the Γ point. rev-vdW-DF2, RPBE-D3, HSE06-D3 and ωB97M-V are self-consistent single points on those structures, at 510 eV (570 for ωB97M-V). D3 is the dftd3 library's, with zero damping for RPBE and Becke–Johnson damping for HSE06. The free adsorbate is in a box, at Γ. The DFT code's cutoffs are the middle of a smooth edge, and its single points have its search for lower electronic states. The slab's runs have no spin, and that with the adsorbate was tested for a magnetic state.", "slab": "The slab was cut from the bulk crystal, with 6 planes, of which the lowest 2 are held. Its back is bare and relaxed. Its cell has 48 Ga and 72 O, and one adsorbate on one side, which is 0.73 per nm².", "search": "The learned potential PET-MAD with D3 and another learned potential proposed poses from 208 starts and 48 further moves. DFT took a few steps in 12 trials, and went on to relax 5. The search was for the whole molecule, and didn't look for its reactions, whose products may lie much lower. Starts were put in contact, so a barrier may lie between the gas and a structure here.", "known_errors": "Against 25 measured energies of small molecules on bare MgO, TiO₂ and ZnO, r²SCAN+rVV10 passed our check. It missed them by 0.12 eV on average (20% of their mean), always binding too strongly, and changes between like cases by 0.08 eV (23%). The other methods' errors in the energies were 9% in rev-vdW-DF2, 17% in RPBE-D3, 24% in HSE06-D3 and 19% in ωB97M-V. None of those adsorbates had Al or Cl, so this case counts as unchecked. In 76 adsorptions of molecules on silicon and, less often, its oxide and nitride, mostly weak ones, the mean differences from our values corrected to CCSD(T) were 8% (0.05 eV) for r²SCAN+rVV10, 10% for rev-vdW-DF2, 12% for ωB97M-V, 15% for RPBE-D3 and 17% for HSE06-D3. In 70 random cases, two searches that were at least as thorough as this one differed by over 0.05 eV in five (by up to 1.2 eV, or about 50%), and in a sixth only one of them found a minimum with the molecule whole. So a lower structure is missed in a few per cent or more. In 25 cases, 1.3 to 2 times the area moved the energy by 0.02 eV on average (1%), and 0.19 at most. In 27 cases on nine crystalline faces, a slab half as thick again moved it by 0.01 eV on average (1%) and 0.08 at most, but on rutile TiO₂(110) the thickness moved it by up to 0.3 eV (12%).", "notes": ["The energies count from a single molecule, but its vapour can be largely dimers or larger clusters, from which it would bind less strongly.", "The energies here count from a higher, metastable form."], "adsorption_energy_eV": {"r²SCAN+rVV10": -3.64, "rev-vdW-DF2": -3.2, "RPBE-D3": -2.76, "HSE06-D3": -3.73, "ωB97M-V": -3.7}, "agreement": "The 5 functionals agree on the sign. They span 0.97 eV, or 27% of r²SCAN+rVV10's value.", "the_same_from_half_of_Al2Cl6_eV": {"r²SCAN+rVV10": -2.92, "rev-vdW-DF2": -2.57, "RPBE-D3": -2.19, "HSE06-D3": -3.02, "ωB97M-V": -3.01}, "lower_product_from_another_start": {"about": "So in r²SCAN+rVV10 the whole adsorbate is at best metastable. The barrier to this wasn't calculated and may be high, and other products may lie lower.", "binding": "It is split into AlCl2 (bonded to the surface's Ga and O) and Cl (bonded to the surface's Ga). Within the adsorbate 1 Al–Cl bond opened. Within the slab 1 Ga–O bond opened.", "energy_from_the_same_zero_eV": {"r²SCAN+rVV10": -4.7, "rev-vdW-DF2": -4.2, "RPBE-D3": -3.96, "HSE06-D3": -4.82, "ωB97M-V": -4.74}}, "log10_of_the_desorption_rate_per_s": {"about": "Only an estimate, which takes the binding energy for the barrier. Its prefactor of 1e16 per second is assumed, and could be off by two or three powers of ten. Each 0.1 eV of error in the energy is about another, and r²SCAN+rVV10 mostly binds too strongly, so the true rate is probably higher, and may lie outside the range. A reaction may come first.", "150 °C": {"r²SCAN+rVV10": -27, "range_over_the_functionals": [-28, -17]}, "300 °C": {"r²SCAN+rVV10": -16, "range_over_the_functionals": [-17, -8]}}, "in_r²SCAN+rVV10": {"geometry": {"about": "A bond here is a distance within 0.4 Å of the sum of two covalent radii, or 0.3 Å with H.", "binding": "Its Al is bonded to 2 O of the surface; 2 of its Cl are each bonded to 1 Ga of the surface. Within the slab 2 Ga–O bonds formed.", "bonds_to_the_surface": {"adsorbate Al (which had bonds to 3 Cl) to surface O (which had bonds to 2 Ga)": {"ang": [1.82, 1.82], "bond_index_ICOBI": [0.5, 0.49]}, "adsorbate Cl (which had bonds to 1 Al) to surface Ga (which had bonds to 4 O)": {"ang": [2.33, 2.33], "bond_index_ICOBI": [0.53, 0.52]}}, "height_of_its_lowest_Al_over_the_outermost_O_ang": 1.32, "its_most_changed_bonds_free_and_adsorbed_ang": {"Al–Cl": [[2.066, 2.348], [2.066, 2.345], [2.066, 2.131]]}, "angles_free_and_adsorbed_deg": {"at its bonded Al": [[120.0, 120.0, 120.0], [89.0, 89.0, 177.9]]}, "largest_move_in_the_slab_but_for_H_ang": {"Ga": 0.8}, "shortest_distance_to_its_periodic_images_ang": 7.52}, "parts_of_the_energy_eV": {"straining_the_slab": 1.76, "straining_the_adsorbate": 2.63, "joining_the_two_in_those_shapes": -8.03}, "rVV10's_term_within_the_whole_eV": -0.46, "bader_charges_e": {"net_on_the_adsorbate's_atoms": 0.27, "at_its_closest_bonds_before_and_after": {"adsorbate Al (which had bonds to 3 Cl)": [2.44, 2.53], "surface O (which had bonds to 2 Ga)": [-1.23, -1.43], "adsorbate Cl (which had bonds to 1 Al)": [-0.81, -0.72], "surface Ga (which had bonds to 4 O)": [1.92, 1.94]}}, "dipole_of_the_free_adsorbate_debye": 0.0, "shift_of_the_vacuum_level_on_adsorption_eV": 0.54, "vibrations": {"about": "Harmonic and unscaled. The slab is fixed but for atoms bonded to the adsorbate (unless 6.5 or more times as heavy as their partner), so some modes are partly the slab's. The zero-point change is with all of it fixed. The adsorbed list has only modes with over 12% of their kinetic energy on the adsorbate, so it may lack the Al–O stretching against the surface, in which mostly the slab's lighter atom moves. Modes against the surface are rough, and those under 100 cm⁻¹ aren't listed.", "free_per_cm": [626, 624, 385, 200, 146, 145], "adsorbed_per_cm": [700, 639, 503, 418, 377, 309, 277, 265, 251, 247, 222, 205, 203, 173, 167, 128], "change_of_zero_point_energy_on_adsorption_eV": 0.05}, "other_relaxed_structures": [{"binding": "Its Al is bonded to 2 O of the surface; 2 of its Cl are each bonded to 1 Ga of the surface. Within the slab 1 Ga–O bond formed.", "closest_bonds": ["adsorbate Al (which had bonds to 3 Cl) to surface O (which had bonds to 2 Ga), 1.82 Å", "adsorbate Al (which had bonds to 3 Cl) to surface O (which had bonds to 2 Ga), 1.85 Å"], "energy_from_the_same_zero_eV": -3.52}, {"binding": "Its Al is bonded to 1 O of the surface; 1 of its Cl is bonded to 1 Ga of the surface.", "closest_bonds": ["adsorbate Al (which had bonds to 3 Cl) to surface O (which had bonds to 2 Ga), 1.74 Å", "adsorbate Cl (which had bonds to 1 Al) to surface Ga (which had bonds to 4 O), 2.47 Å"], "energy_from_the_same_zero_eV": -3.43}], "structure": {"about": "In Å, from the slab's nearest atom, with z along the outward normal.", "cell_ang": [[11.595, 0.0, 0.0], [-2.913, 11.854, 0.0], [0.0, 0.0, 29.0]], "adsorbate": ["Al -1.31 -0.30 1.23", "Cl -0.83 -2.60 1.28", "Cl -1.27 -0.29 3.36", "Cl -1.81 1.99 1.26"], "nearest_atoms_of_the_slab": ["O 0.00 0.00 0.00", "O -2.62 -0.61 0.01", "Ga -2.46 -2.51 -0.39", "Ga -0.16 1.90 -0.39", "O -2.57 -4.40 -0.33", "O -0.05 3.79 -0.32", "O -3.26 4.41 -0.05", "O 0.63 -5.02 -0.05", "O -1.32 1.63 -1.83", "O -1.31 -2.25 -1.83", "Ga 0.15 -1.18 -1.48", "Ga -2.77 0.57 -1.48", "Ga -1.52 4.95 -0.32", "Ga -1.11 -5.55 -0.32", "O -4.22 1.75 -1.57", "O 1.59 -2.36 -1.57"]}}, "orbital_levels_from_the_vacuum_eV": {"about": "A thin slab's edges differ from a thick crystal's, and may be those of either face. An empty level within 1.2 eV of the vacuum is left out.", "r²SCAN+rVV10": {"clean_slab_over_the_whole_zone": {"highest_filled": -6.41, "lowest_empty": -4.49}, "free_adsorbate": {"highest_filled": -8.32, "lowest_empty": -1.8}, "with_the_adsorbate_on_the_mesh": {"highest_filled": -6.95, "lowest_empty": -5.03, "shares_of_those_on_the_adsorbate": [0.0, 0.02]}}, "HSE06": {"clean_slab_over_the_whole_zone": {"highest_filled": -7.19, "lowest_empty": -4.08}, "free_adsorbate": {"highest_filled": -9.01, "lowest_empty": -1.85}, "with_the_adsorbate_on_the_mesh": {"highest_filled": -7.75, "lowest_empty": -4.65, "shares_of_those_on_the_adsorbate": [0.0, 0.01]}}}, "runs_below": "They are those on the slab with its adsorbate, and any that ran out of memory. The references' had like inputs, and are left out with their warnings. The first steps were stopped after six on purpose, which the DFT code can call a failure.", "run_times": ["relaxations with a learned potential, and not DFT (124 atoms): 30 s on one shared H100.", "search for poses with the learned potential PET-MAD-S 1.6.0 and D3 (124 atoms): 655 s on 16 vCPUs (Intel Xeon).", "r²SCAN+rVV10 first steps from several poses in the DFT code, 4 runs (124 atoms): 161 to 418 s each on 8 vCPUs (AMD EPYC).", "r²SCAN+rVV10 relaxation, 4 runs (124 atoms): 41 to 152 s each on 8 vCPUs (AMD EPYC).", "r²SCAN+rVV10 forces at displaced structures, for vibrations, in the DFT code (124 atoms): 1,794 s on 8 vCPUs (AMD EPYC).", "r²SCAN+rVV10 single point, 4 runs (124 atoms): 120 to 160 s each on 8 vCPUs (AMD EPYC).", "rev-vdW-DF2 and RPBE single points, 2 runs (124 atoms): 54 to 56 s each on 8 vCPUs (AMD EPYC).", "HSE06 single point, 2 runs (124 atoms): 19 to 21 s each on one H200.", "ωB97M-V single point, 2 runs (124 atoms): 24 to 27 s each on one H200."]}